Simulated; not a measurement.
{"formula": "Y3Ir2Ge3", "space_group": "Cmcm", "property": "vacancy", "of": {"defect": "Ir vacancy", "charge": 0}, "method": {"name": "r²SCAN supercell, relaxed in a fixed cell", "program": "dft", "known_error": "In 25 pure metals the vacancy's energy was 0.3 eV from the measured one on average and up to 1.1 eV off; no alloy or metallic compound was checked, and of magnetic compounds only two oxides, whose O vacancies were 0.3 and 0.9 eV too high."}, "notes": ["It is in a supercell of 80 atoms that repeats every 10.5 Å.", "In the compound the chemical potential of Ir is at most its element's, and wherever it is lower, the vacancy costs less by as much.", "The values leave out spin–orbit coupling."], "values": {"formation_energy_with_its_atom_put_in_its_element_eV": 1.93, "the_same_with_no_atom_moved_eV": 2.18, "element_as": "fcc Ir (space group Fm-3m)", "change_of_net_moment_muB": 0.0}, "structure": {"cell": {"a": 4.296, "b": 10.48, "c": 14.302}, "sites": [["Y", "4c", 0, 0.1409, 0.25], ["Y", "8f", 0, 0.415, 0.1099], ["Ir", "8f", 0, 0.2998, 0.6019], ["Ge", "4c", 0, 0.8411, 0.25], ["Ge", "8f", 0, 0.1254, 0.0355]], "relaxed_in": "r²SCAN", "starting_structure": "a calculated one from the Materials Cloud three-dimensional crystals database, as copied in the data set Massive Atomic Diversity"}, "ground_state": {"method": "r²SCAN", "program": "dft", "energy_above_hull_meV_per_atom": 0, "magnetic_order": "none"}, "notes_on_the_results": {"notes": ["Relaxing moves the nearest atoms: 4 Ge by between 0.06 Å inwards and 0.13 Å outwards.", "A learned potential (PET-OMat) gave DFT its first guess, and found no other low minimum by pushing the atoms around this vacancy."]}, "run_times": {"this_property": ["The learned potential PET-OMat, relaxations of a supercell with a vacancy (79 atoms, 1 defect position): 27 s on 16 vCPUs (AMD EPYC).", "r²SCAN relaxation in a fixed cell, 2 runs (18 k-points): 3.4 min (80 atoms, 5 steps) and 3.6 min (79 atoms, 7 steps) on 16 vCPUs (Intel Xeon).", "r²SCAN single point, 5 runs: from 69 s (79 atoms, 18 k-points) to 5.1 min (79 atoms, 96 k-points) on 16 vCPUs (Intel Xeon), summing to 15 min.", "r²SCAN single point (16 atoms, 90 k-points): 48 s on 4 vCPUs (Intel Xeon).", "Together these used 6.0 vCPU-hours.", "Its runs, timed or not, include those on the perfect crystal, but not any shared ones behind its element's energy."]}}